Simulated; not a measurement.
{"material": "Ce(001) on In₂O₃(0001) (corundum structure)", "family": "metal films on ceramics with which they would react", "design": {"metal": "Ce(001)", "substrate": "rh-In2O3(0001)"}, "method": "The DFT code. r²SCAN+rVV10 with PAW at 450 eV, with spin where the film is Fe, Co, Ni or Cr. A film of four planes (six for Ga, Sb and Bi) is strained to share a cell with the ceramic's slab, usually of up to 140 atoms. PET-MAD picks the best of 16 placings, and DFT relaxes the ceramic's upper half and the film's two nearest planes, with the rest of the film rigid. Barriers use the bulk's HSE06 band edges. Each material's crystal, surface energy and band edges were calculated once beforehand, and aren't among a design's timed runs.", "check_against_measurements": {"summary": "This method failed its check. On 45 pairs that would react, changes in the work of adhesion were 1.3 J/m² from those of liquid drops, mostly read at second hand, where 0.45 was allowed and predicting none gives 0.94. Under half of the large changes had the right sign. The drops' works were divided by 0.78, for temperature. A real drop lies on the products of its reaction, while this film lies on the unreacted crystal. The angle was not scored, and the height and any barrier are unchecked.", "properties": {}}, "no_result": "A structure did not settle.", "run_times": ["search of a film's placings with PET-MAD (148 atoms): 271 s on 16 vCPUs (Intel Xeon).", "r²SCAN+rVV10 relaxation of a slab, 14 runs (48 to 148 atoms): 4,895 to 8,863 s each on 16 vCPUs (AMD EPYC, Intel Xeon).", "r²SCAN+rVV10 relaxation of a slab (100 atoms): 161 s on 16 vCPUs (Intel Xeon)."]}